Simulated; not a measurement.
{"molecule": "GaCpMe", "what": "The cross section and rate for the ionisation of (cyclopentadienyl)(methyl)gallium by electrons, with its polarisability, in the gas", "formula": "C6H8Ga", "ligands": {"Cp": "cyclopentadienyl", "Me": "methyl"}, "about": "Each species is calculated as one molecule in vacuum, in its lowest form found. Molecules are chosen to fill series, and some have never been made.", "series": ["The ions of MCpMe, in the gas", "The ions of GaMeX, in the gas", "The ions of GaCpMeₙ, in the gas"], "method": {"structure": "The lowest form found of the neutral, a doublet, from starts that the learned potential OrbMol-v2 proposed. It was relaxed in ωB97X-D3(BJ), in PySCF.", "cross_section": "The binary-encounter-Bethe (BEB) model of Kim and Rudd (Phys. Rev. A 50, 3954), a formula with no fitted constant, on the binding and kinetic energies of Hartree–Fock orbitals from PySCF 2.15.1. Those are in def2-TZVP. The level with the largest share (96%) of the orbital that ωB97X-D3(BJ)'s ion lacks is moved to ωB97M-V's vertical ionisation energy, as is any that lies above that, and the others keep Hartree–Fock's energies, which are often too deep. The rates depend strongly on those levels, so they're rougher than the peak. It's the total over all the ions that a collision gives, but leaves out excitation followed by autoionisation. Orbitals of like energies are listed together. Atoms beyond Ne have that basis uncontracted, and SBKJC core potentials, after Huo and Kim (Chem. Phys. Lett. 319, 576). Ionisation from those cores is left out.", "on_G₀W₀'s_levels": "The same sum, on ωB97X-D3(BJ)'s orbitals in that basis, with their binding energies from PySCF's G₀W₀ (density-fitted, by analytic continuation), and with no level moved. Each estimates a band of the photoelectron spectrum, without spin–orbit coupling, though beyond about 20 eV a real band often breaks up into satellites. Levels that DFT puts deeper than 40 eV only keep DFT's energies, and are marked so. A level's make-up is Löwdin's, in the free atoms' orbitals. Each spin has levels of its own, which only roughly stand for the ion's multiplets.", "dipole_and_polarisability": "ωB97M-V without its VV10 term, in PySCF, with all electrons in x2c-TZVPPall and diffuse functions. The polarisability is the electronic part alone, from the dipole in small static fields."}, "checks_against_measurements": ["On 13 measured peak cross sections of main-group molecules (etchants, CO2 and halides of Si, Ga, Ge and Sn), BEB on Hartree–Fock's levels is off by a mean of 1.54 Å² (20.6%), and it misses the limits that were set beforehand (20% in values, 50% in their differences, and 85% of those with the right sign). Its mean signed error is -9.8%, and its largest is 3.71 Å². Its differences between related molecules are 38% off, and 10 of the 11 that are clearly not zero have the right sign. On those 13, BEB on G₀W₀'s levels is off by 22.7%, and misses the limits too. On 7 more (alcohols, oxides of nitrogen and C2H2), which are too few to judge, the two are off by 12.5% and 20.6%, or 16.1% and 19.5% with a rough value for SiMe4.", "The rates, and the cross sections away from the peak, aren't checked.", "On 240 measured photoelectron bands up to 20 eV, of 50 small closed-shell molecules with no metal (matched in order), G₀W₀ is off by a mean of 0.24 eV (1.6%) and at most 1.0 eV, which passes the limit of 3% that was set beforehand. On 58 measured first bands of closed shells, many with heavy atoms, G₀W₀ is off by a mean of 0.15 eV (1.3%) and at most 0.5 eV, which passes the limit of 3% that was set beforehand. Radicals' aren't checked.", "On 16 measured polarisabilities (of hydrides, halides, three metallocenes and OsO4), ωB97M-V is off by a mean of 0.31 Å³ (3.6%), which passes the limit of 6% that was set beforehand, as do its trends. It had no case like this one, so this counts as unchecked."], "vertical_ionisation_energy_eV": {"ωB97M-V": 6.87, "PBE0-D3(BJ)": 6.83, "r²SCAN-D4": 6.9, "B2GP-PLYP-D3(BJ)": 6.77, "CCSD(T)": 6.81}, "Hartree–Fock_orbitals_[binding_eV,kinetic_eV,electrons]": [[7.3, 30.9, 1, "moved to the ionisation energy"], [8.4, 30.7, 1], [8.8, 28.7, 2], [9.1, 27.5, 1], [11.0, 26.5, 1], [12.5, 29.1, 1], [14.3, 36.6, 4], [14.8, 26.9, 4], [15.0, 33.3, 4], [15.8, 23.8, 1], [16.3, 22.3, 1], [19.2, 26.4, 2], [20.1, 35.8, 4], [24.4, 35.5, 1], [25.1, 39.0, 1], [26.1, 43.3, 4], [31.1, 275.0, 2], [31.5, 347.7, 8], [32.2, 122.7, 2], [122.7, 166.7, 6], [178.6, 88.6, 2], [305.6, 435.9, 12]], "BEB_cross_section_Å²": {"8 eV": 0.189, "10 eV": 1.0, "12 eV": 2.11, "15 eV": 3.75, "20 eV": 7.33, "30 eV": 12.4, "50 eV": 16.6, "70 eV": 17.3, "100 eV": 16.7, "200 eV": 13.2, "500 eV": 7.89, "1000 eV": 4.86}, "its_peak": {"eV": 71, "Å²": 17.3}, "BEB_rate_coefficient_for_Maxwellian_electrons_m³_per_s": {"kT = 2 eV": {"value": 1.2e-15, "with_the_methods'_highest_and_lowest_ionisation_energies": [1.1e-15, 1.2e-15]}, "kT = 3 eV": {"value": 6.3e-15, "with_the_methods'_highest_and_lowest_ionisation_energies": [6.3e-15, 6.4e-15]}, "kT = 5 eV": {"value": 3.1e-14, "with_the_methods'_highest_and_lowest_ionisation_energies": [3.1e-14, 3.1e-14]}, "kT = 10 eV": {"value": 1.3e-13, "with_the_methods'_highest_and_lowest_ionisation_energies": [1.3e-13, 1.3e-13]}}, "on_G₀W₀'s_levels": {"G₀W₀_levels_[binding_eV,kinetic_eV,electrons,make-up]": [[6.9, 33.7, 1, "35% Ga 4s, 34% C 2p"], [8.4, 32.8, 1, "88% C 2p"], [8.7, 31.2, 3, "86% C 2p"], [10.7, 28.4, 1, "66% C 2p"], [11.5, 30.3, 1, "72% C 2p"], [13.0, 37.2, 4, "78% C 2p"], [13.6, 35.0, 4, "70% C 2p, 27% H 1s"], [14.0, 27.5, 4, "59% C 2p, 36% H 1s"], [14.4, 24.0, 2, "72% C 2p"], [17.3, 27.3, 2, "58% C 2p, 29% H 1s"], [17.8, 36.9, 4, "48% C 2p, 25% C 2s"], [21.7, 47.8, 1, "49% C 2s, 37% H 1s"], [22.2, 51.7, 5, "52% C 2s, 22% C 2p"], [25.5, 344.9, 10, "97% Ga 3d"], [26.9, 44.0, 2, "60% C 2s, 24% C 2p"], [104.7, 165.6, 6, "100% Ga 3p", "DFT's"], [155.6, 87.9, 2, "99% Ga 3s", "DFT's"], [279.6, 435.5, 12, "99% C 1s", "DFT's"]], "BEB_cross_section_Å²": {"8 eV": 0.168, "10 eV": 0.986, "12 eV": 2.09, "15 eV": 4.25, "20 eV": 8.38, "30 eV": 14.1, "50 eV": 18.6, "70 eV": 19.3, "100 eV": 18.6, "200 eV": 14.7, "500 eV": 8.76, "1000 eV": 5.39}, "its_peak": {"eV": 70, "Å²": 19.3}, "BEB_rate_coefficient_for_Maxwellian_electrons_m³_per_s": {"kT = 2 eV": 1.2e-15, "kT = 3 eV": 6.7e-15, "kT = 5 eV": 3.4e-14, "kT = 10 eV": 1.5e-13}, "agreement": "Its first level, at 6.91 eV, is 1% above ωB97M-V's vertical ionisation energy. Its peak is 12% above that on Hartree–Fock's levels, and its rate at kT = 3 eV is 7% above theirs."}, "in_ωB97M-V": {"dipole_moment_D": 0.85, "mean_polarisability_Å³": 15.7}, "atoms_in_ωB97X-D3(BJ)_Å": "Ga 0.000 0.000 0.000; C 2.236 -0.082 0.101; C 1.817 -1.058 1.051; C 1.355 -2.203 0.329; C 1.426 -1.916 -1.043; C 1.934 -0.588 -1.197; H 2.684 0.886 0.326; H 1.921 -0.979 2.134; H 0.961 -3.116 0.776; H 1.095 -2.565 -1.854; H 2.145 -0.086 -2.142; C -0.319 1.970 0.391; H -1.391 2.207 0.386; H 0.111 2.197 1.379; H 0.200 2.561 -0.380", "run_times": ["ωB97X-D3(BJ) relaxations of a neutral species, with its vibrations, and its single points in four functionals and with spin–orbit coupling, and its ions at that structure, its Hartree–Fock orbitals and its dipole in small fields, in PySCF (15 atoms): 526 s on 8 vCPUs (AMD EPYC).", "ωB97X-D3(BJ) single points of a neutral and its cation, with the neutral's Hartree–Fock orbitals and G0W0 levels, in PySCF (15 atoms): 188 s on 8 vCPUs (AMD EPYC)."]}